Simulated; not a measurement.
{"formula": "SrSn(AsO4)2", "space_group": "P-3", "property": "band gap under pressure", "method": {"name": "r²SCAN, from cells of slightly less and more volume with the shape and atoms relaxed, at 0 K", "program": "dft", "known_error": "In our tests of r²SCAN on nine mostly stiff crystals without moments, the gap's dE/d ln V was on average 1.0 eV from the measured one and its dE/dP 7 meV per GPa, though a soft crystal's error per GPa can be many times that."}, "notes": ["The slopes leave out spin–orbit coupling, which can change them.", "The remaining notes are on the crystal's structure and ground state.", "The gap in r²SCAN is typically 20 to 30% too narrow, by our tests."], "structure": {"cell": {"a": 5.056, "c": 7.493}, "sites": [["Sr", "1a", 0, 0, 0], ["Sn", "1b", 0, 0, 0.5], ["As", "2d", "1/3", "2/3", 0.2568], ["O", "2d", "1/3", "2/3", 0.0361], ["O", "6g", 0.0376, 0.3284, 0.3271]], "relaxed_in": "r²SCAN", "starting_structure": "a calculated one from the Alexandria database"}, "values": {"gap_slope_with_pressure_meV_per_GPa": 35.6, "gap_slope_with_log_volume_eV": -1.77, "least_direct_gap_slope_with_log_volume_eV": -1.59, "hydrostatic_bulk_modulus_GPa": 49.9}, "ground_state": {"method": "r²SCAN", "program": "dft", "energy_above_hull_meV_per_atom": 56, "band_gap_eV": 3.45, "band_gap_with_spin_orbit_eV": 3.45, "magnetic_order": "none"}, "notes_on_the_results": {"notes": ["With 2% less and more volume (steps of 0.02 in ln V), and the shape and atoms relaxed, the pressure changes by +1.05 and −0.94 GPa, which is a bulk modulus of 49.9 GPa. Each 1% of volume changes a by 0.34% and c by 0.32%.", "The r²SCAN gap changes by +36 meV when squeezed and by −35 meV when stretched, so dE/d ln V is −1.77 eV and dE/dP is 35.6 meV per GPa.", "The least direct gap changes by +32 meV when squeezed and by −32 meV when stretched, so its dE/d ln V is −1.59 eV and its dE/dP is 31.8 meV per GPa."]}, "run_times": {"this_property": ["r²SCAN relaxation in a fixed cell, 5 runs (12 atoms, 288 k-points): from 8 s (4 steps) to 28 s (5 steps) on 16 vCPUs, summing to 79 s.", "r²SCAN single point with band energies, 3 runs (12 atoms, 75 k-points, bands at 50 k-points): 19 s each on 4 vCPUs (Intel Xeon), summing to 57 s.", "Together these used 25 vCPU-minutes."]}}